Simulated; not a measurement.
{"material": "amorphous Ta₄₇Si₂₅La₁₉Hf₉ oxide", "family": "amorphous high-κ oxides", "design": {"base": "Ta", "second": "Si", "second_percent": 25, "third": "La", "third_percent": 19, "fourth": "Hf", "fourth_percent": 9, "nitrogen": 0}, "nominal_atomic_percent": {"Hf": 2.87, "La": 6.05, "O": 68.15, "Si": 7.96, "Ta": 14.97}, "method": "One cell of this glass, which learned potentials quenched from the melt and DFT then relaxed. One cell's values scatter about the glass's. Springs kept the hot anions from pairing. So fast a quench leaves more disorder than a real glass has, and the composition may really crystallise or unmix. VASP then calculated the cells in r²SCAN+rVV10 at one k-point, without spin. A cell counts as relaxed if no force is over 0.15 eV/Å. A learned potential proposes how the ions follow a strain or a field, and directions in which it slides are pinned. That can leave one cell's modulus a fifth too high. The moduli are Voigt's averages, an upper bound. Neighbours are counted within 1.32 times the cation's usual distance to its three nearest anions, and their means are over the cations. The mean bond length averages each kind of bond's median. The formation energy is from the elements' crystals and molecules, whose runs had their own cutoff and k-meshes, with no correction. The electrons' responses are plain r²SCAN's. The spectrum is of independent electrons on a finer mesh, with the empty bands raised by HSE06's shift. Tauc's line is fitted where α is 30,000 to 200,000 per cm, and no gap is given where it ends well below the cells' lowest transitions. The index is at 633 nm, from ε∞ in a finite field, with that spectrum's dispersion.", "check_against_measurements": {"summary": "Against measurements on dense films and bulk glasses of oxides and oxynitrides, this method's mean error, and its root-mean-square error in a change, were: density 1% low and 5% (45 cases); Young's modulus 18% low and 21% (29 cases); index 1% high and 3% (34 cases); dielectric constant κ 3% low and 37% (76 cases); Tauc gap 13% low and 23% (31 cases, and 1 with no value). Over amorphous materials of all sorts, they were 1% high and 2% for 50 bond lengths, and 1% high and 13% for 53 coordination numbers. No formation energy or thermal conductivity was compared.", "properties": {"density": {"bar": "met", "least_change_taken_as_resolved": "12%"}, "Young's modulus": {"bar": "missed, with an error in a change of 21% (23% among films), against a bar of 11% and 64% for predicting no change", "least_change_taken_as_resolved": "26%"}, "refractive index": {"bar": "missed, with an error in a change of 4.1% among films, against a bar of 3.5% and 19% for predicting no change", "least_change_taken_as_resolved": "7%"}, "dielectric constant κ": {"bar": "missed, with an error in a change of 37% (45% among films), against a bar of 15% and 90% for predicting no change", "least_change_taken_as_resolved": "57%"}, "Tauc gap": {"bar": "missed, with an error in a change of 23%, against a bar of 9% and 39% for predicting no change", "least_change_taken_as_resolved": "26%"}, "mean bond length": {"bar": "missed, with an error in a change of 2.7% among films, against a bar of 2% and 22% for predicting no change", "least_change_taken_as_resolved": "4%"}, "mean coordination number": {"bar": "missed, with an error in a change of 13% (15% among films), against a bar of 10% and 69% for predicting no change", "least_change_taken_as_resolved": "17%"}}}, "atoms_in_the_cell": {"Hf": 3, "La": 6, "O": 71, "Si": 8, "Ta": 16}, "density_g_per_cm3": 6.203, "youngs_modulus_gpa": 77.061, "mean_coordination": 5.394, "mean_bond_length_angstrom": 2.029, "formation_energy_ev_per_atom": -3.218, "bulk_modulus_gpa": 59.211, "shear_modulus_gpa": 30.029, "failures": [], "structure_from_the_learned_potential": {"cubic_cell_side_angstrom": 11.567, "positions_angstrom": {"Hf": [[10.207, 11.448, 3.619], [6.246, 10.42, 10.702], [4.506, 7.28, 10.818]], "La": [[10.993, 5.915, 1.926], [3.361, 1.057, 4.877], [6.388, 2.897, 5.89], [1.741, 0.374, 1.06], [10.931, 8.437, 10.339], [6.693, 6.508, 4.365]], "O": [[7.185, 0.279, 9.685], [7.32, 9.107, 9.46], [6.239, 10.851, 2.823], [11.545, 8.076, 3.698], [8.346, 2.694, 9.217], [6.482, 6.968, 11.375], [5.548, 5.084, 5.698], [2.248, 8.67, 2.536], [9.475, 6.697, 0.298], [6.643, 7.257, 6.748], [9.16, 9.614, 7.313], [3.773, 0.488, 2.517], [10.365, 0.304, 8.353], [4.376, 4.314, 8.092], [5.323, 6.703, 9.117], [11.116, 10.838, 10.804], [7.972, 1.071, 7.246], [3.389, 9.635, 7.725], [3.562, 5.444, 11.328], [8.037, 2.135, 0.552], [0.902, 9.425, 8.951], [0.089, 8.108, 1.097], [1.465, 2.372, 4.827], [9.098, 6.153, 4.584], [0.111, 6.513, 9.275], [7.076, 4.772, 7.771], [0.989, 1.189, 9.459], [9.817, 3.48, 3.502], [4.105, 7.741, 4.374], [4.526, 3.061, 4.234], [6.781, 8.867, 4.154], [8.707, 6.983, 8.523], [2.488, 10.798, 10.924], [9.488, 4.087, 1.08], [1.214, 3.919, 9.242], [10.269, 4.406, 9.802], [4.698, 9.278, 10.203], [2.577, 7.86, 10.393], [7.375, 9.666, 0.558], [6.937, 4.507, 1.586], [3.723, 3.427, 1.625], [10.829, 10.121, 5.27], [0.92, 3.81, 2.233], [3.335, 2.259, 9.361], [9.199, 9.858, 2.735], [0.318, 10.456, 2.528], [7.928, 4.807, 10.525], [10.355, 0.991, 5.427], [3.795, 7.059, 6.85], [7.669, 7.323, 2.202], [11.457, 1.311, 2.798], [4.07, 2.066, 6.777], [2.185, 5.972, 2.085], [6.028, 1.935, 2.197], [1.643, 8.955, 5.554], [8.747, 1.153, 2.937], [5.902, 2.215, 8.474], [0.652, 5.137, 11.483], [11.098, 7.519, 6.181], [0.094, 4.889, 4.675], [5.823, 0.806, 5.026], [4.363, 10.207, 5.232], [4.828, 5.632, 2.892], [6.52, 9.929, 6.835], [10.451, 1.753, 10.718], [7.133, 3.632, 3.822], [8.288, 11.032, 5.118], [1.882, 2.675, 11.466], [9.797, 4.763, 7.134], [5.328, 0.037, 0.444], [4.561, 7.903, 1.286]], "Si": [[1.813, 2.526, 9.837], [0.056, 8.726, 5.221], [0.649, 8.881, 2.387], [0.215, 5.064, 9.883], [4.348, 2.705, 8.207], [5.336, 0.45, 1.992], [7.351, 1.512, 8.72], [11.095, 0.516, 9.815]], "Ta": [[6.389, 10.606, 5.058], [2.375, 4.493, 0.783], [0.167, 2.974, 3.685], [8.611, 5.153, 8.68], [5.217, 5.905, 7.426], [3.434, 8.758, 6.054], [9.143, 3.06, 10.993], [9.483, 11.482, 6.678], [3.559, 7.231, 2.647], [8.319, 2.886, 2.432], [10.449, 5.794, 5.715], [5.25, 3.727, 2.698], [2.628, 9.522, 9.56], [7.745, 5.976, 0.578], [7.626, 8.62, 7.764], [7.541, 9.243, 2.349]]}}, "structure_relaxed_by_dft": {"cubic_cell_side_angstrom": 11.462, "positions_angstrom": {"Hf": [[10.095, 11.368, 3.523], [6.25, 10.348, 10.592], [4.455, 7.252, 10.749]], "La": [[10.866, 5.912, 1.97], [3.299, 0.987, 4.921], [6.287, 2.865, 5.846], [1.79, 0.447, 1.145], [10.832, 8.322, 10.186], [6.644, 6.372, 4.342]], "O": [[7.261, 0.273, 9.597], [7.32, 8.989, 9.411], [6.225, 10.719, 2.81], [11.444, 8.032, 3.687], [8.337, 2.695, 9.061], [6.429, 6.924, 11.282], [5.358, 5.029, 5.659], [2.254, 8.666, 2.512], [9.41, 6.622, 0.216], [6.54, 7.175, 6.673], [9.084, 9.51, 7.216], [3.785, 0.47, 2.555], [10.259, 0.325, 8.231], [4.33, 4.283, 8.157], [5.304, 6.711, 9.055], [10.913, 10.664, 10.655], [7.894, 1.071, 7.104], [3.405, 9.655, 7.66], [3.534, 5.428, 11.255], [7.936, 2.089, 0.515], [0.912, 9.395, 8.811], [0.076, 8.047, 1.097], [1.416, 2.282, 4.777], [9.037, 6.11, 4.612], [0.152, 6.424, 9.024], [6.982, 4.699, 7.64], [0.984, 1.126, 9.33], [9.669, 3.452, 3.49], [4.057, 7.634, 4.388], [4.423, 2.999, 4.196], [6.738, 8.732, 4.129], [8.659, 6.864, 8.364], [2.444, 10.774, 10.852], [9.342, 4.082, 1.082], [1.235, 3.854, 9.107], [10.193, 4.377, 9.733], [4.665, 9.246, 10.113], [2.525, 7.842, 10.331], [7.335, 9.561, 0.557], [6.809, 4.423, 1.516], [3.639, 3.321, 1.571], [10.746, 10.094, 5.252], [0.87, 3.814, 2.214], [3.333, 2.164, 9.356], [9.168, 9.71, 2.709], [0.324, 10.409, 2.518], [7.822, 4.721, 10.392], [10.269, 1.061, 5.288], [3.665, 6.995, 6.888], [7.684, 7.167, 2.2], [11.308, 1.35, 2.662], [4.024, 2.077, 6.767], [2.124, 5.963, 2.094], [6.028, 1.918, 2.221], [1.63, 8.942, 5.525], [8.617, 1.127, 2.881], [5.879, 2.172, 8.439], [0.661, 5.152, 11.333], [11.01, 7.482, 6.19], [0.11, 4.868, 4.625], [5.761, 0.795, 4.976], [4.336, 10.094, 5.149], [4.755, 5.579, 2.847], [6.445, 9.831, 6.796], [10.372, 1.714, 10.618], [7.019, 3.693, 3.796], [8.233, 10.909, 5.023], [1.783, 2.666, 11.367], [9.73, 4.572, 7.061], [5.321, 0.061, 0.439], [4.583, 7.898, 1.315]], "Si": [[1.789, 2.461, 9.747], [0.049, 8.676, 5.216], [0.65, 8.835, 2.371], [0.249, 5.019, 9.73], [4.33, 2.67, 8.215], [5.334, 0.43, 1.998], [7.345, 1.489, 8.6], [10.98, 0.471, 9.7]], "Ta": [[6.324, 10.483, 5.006], [2.308, 4.477, 0.792], [0.109, 2.951, 3.672], [8.54, 5.023, 8.556], [5.131, 5.851, 7.392], [3.403, 8.676, 6.042], [9.07, 3.024, 10.884], [9.44, 11.382, 6.542], [3.531, 7.199, 2.637], [8.158, 2.863, 2.39], [10.393, 5.735, 5.738], [5.133, 3.683, 2.663], [2.616, 9.506, 9.486], [7.688, 5.895, 0.547], [7.571, 8.512, 7.698], [7.506, 9.096, 2.332]]}}, "run_times": ["melt and quench on the learned potential PET-MAD-S 1.6 (with VASP's single points, to correct its pressure), 6 runs (97 to 104 atoms): 6,870 to 7,899 s each on 4 vCPUs (AMD EPYC).", "r²SCAN+rVV10 relaxation in VASP, 6 runs (97 to 104 atoms): 401 to 9,302 s each on 16 vCPUs (AMD EPYC, Intel Xeon).", "r²SCAN response to a field in VASP, 3 runs (97 to 104 atoms): 1,597 to 3,121 s each on 16 vCPUs (AMD EPYC, Intel Xeon).", "r²SCAN+rVV10 force constants in VASP, 3 runs (97 to 104 atoms): 607 to 1,466 s each on 16 vCPUs (AMD EPYC, Intel Xeon).", "r²SCAN+rVV10 elastic constants in VASP, 5 runs (97 to 104 atoms): 824 to 2,221 s each on 16 vCPUs (AMD EPYC, Intel Xeon).", "HSE06 levels in VASP, 3 runs (97 to 104 atoms): 121 to 546 s each on 16 vCPUs (AMD EPYC).", "r²SCAN optical spectrum in VASP, 3 runs (97 to 104 atoms): 526 to 1,109 s each on 16 vCPUs (AMD EPYC)."]}